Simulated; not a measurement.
{"formula": "Sb3O4F", "space_group": "Cc", "property": "relaxed structure and formation energy", "method": {"name": "r²SCAN", "program": "our DFT code", "known_error": "On layered and molecular crystals in our tests, it missed measured formation enthalpies by 0.09 eV per atom on average, and without dispersion forces made volumes 4% too large. Its competing phases and elements may have used any of our builds. Put on one zero, their energies agreed within 0.13 meV per atom in nine of ten, but about one magnetic run in fifty ended in another state."}, "notes": ["The values with spin–orbit coupling rest on a further run, with no atom moved. All the others leave it out. In our tests on six compounds, our DFT code and VASP differed by 0.01 eV per atom on average in the coupling's effect on the formation energy.", "The hull is built from a list of measured and predicted phases of these elements, in the same method. Most of those were relaxed by a learned potential and then loosely by DFT, which in a few left the potential's cell as it was.", "A label such as Sb1 counts that element's sites, in the structure's order.", "The formation energy is relative to rhombohedral Sb, O₂ molecules and F₂ molecules.", "The gap in r²SCAN is typically 20 to 30% too narrow, by our tests."], "caution": "Some of these results are doubtful; see the notes after them.", "values": {"formation_energy_eV_per_atom": -1.568, "energy_above_hull_meV_per_atom": 26, "cohesive_energy_eV_per_atom": 4.05, "band_gap_eV": 2.97, "gap_is_direct": false, "least_direct_gap_eV": 3.16, "density_g_per_cm3": 5.22, "volume_Å3_per_atom": 17.83, "magnetic_order": "none", "formation_energy_with_spin_orbit_eV_per_atom": -1.554, "band_gap_with_spin_orbit_eV": 2.93, "least_direct_gap_with_spin_orbit_eV": 3.12, "dimensions_of_bonding": 2, "is_polar": true, "nearest_neighbours_Å": {"Sb–O": 1.96, "Sb–F": 2.03}, "neighbours": {"Sb1": "5 O (3 at 2.01 to 2.06 and 2 at 2.51 to 2.56 Å) [SbO₃ trigonal pyramid]", "Sb2": "3 O (1 at 1.97, 1 at 1.99 and 1 at 2.35 Å) and 2 F at 2.03 and 2.80 Å", "Sb3": "3 O (2 at 1.96 and 1 at 1.97 Å) [SbO₃ trigonal pyramid]", "O1 and O2": "3 Sb (2 at 1.97 to 2.06 and 1 at 2.35 to 2.51 Å, the nearest two 113 to 121° apart)", "O3": "2 Sb at 1.96 and 1.97 Å (142° apart)", "O4": "3 Sb (1 at 1.96, 1 at 2.05 and 1 at 2.56 Å, the nearest two 140° apart)", "F": "2 Sb at 2.03 and 2.80 Å (90° apart)"}, "shortest_distances_of_other_pairs_Å": {"Sb–Sb": 3.4}, "lowest_mixture_of_other_formulas": [{"formula": "Sb2O3", "space_group": "Fd-3m", "share_of_atoms": 0.625, "formation_energy_eV_per_atom": -1.406, "structure_is_from": "the Materials Project"}, {"formula": "SbOF", "space_group": "Pnma", "share_of_atoms": 0.375, "formation_energy_eV_per_atom": -1.909, "structure_is_from": "the Materials Project"}], "energy_above_that_mixture_meV_per_atom": 26}, "structure": {"cell": {"a": 21.511, "b": 4.947, "c": 5.643, "beta": 108.16}, "sites": [["Sb", "4a", 0, 0.1915, 0], ["Sb", "4a", 0.15, 0.2987, 0.5151], ["Sb", "4a", 0.3514, 0.2453, 0.8802], ["O", "4a", 0.0509, 0.0646, 0.3547], ["O", "4a", 0.105, 0.5524, 0.6766], ["O", "4a", 0.3693, 0.0787, 0.5915], ["O", "4a", 0.4407, 0.3789, 0.0342], ["F", "4a", 0.2141, 0.3969, 0.0221]], "relaxed_in": "r²SCAN", "before_relaxation": {"source": "a calculated one from the Materials Project", "space_group": "Cc", "cell": {"a": 17.816, "b": 5.455, "c": 5.662, "beta": 102.24}, "sites": [["Sb", "4a", 0, 0.1882, 0], ["Sb", "4a", 0.1593, 0.2909, 0.5319], ["Sb", "4a", 0.3398, 0.2008, 0.9625], ["O", "4a", 0.0643, 0.085, 0.3791], ["O", "4a", 0.1122, 0.4442, 0.7972], ["O", "4a", 0.3918, 0.0558, 0.6928], ["O", "4a", 0.4339, 0.4169, 0.1196], ["F", "4a", 0.252, 0.25, 0.245]]}}, "notes_on_the_results": {"notes": ["DFT reaches this structure both by itself and after a learned potential has taken the relaxation's first steps. No distortion of lower symmetry was looked for, except any that an order of spins or orbitals brings, so the crystal may be unstable against one.", "The crystal's relaxation moved far from the starting structure.", "Through its 5 O, Sb1 shares edges with 3 Sb, and corners with 4 Sb (Sb–O–Sb 121 to 140°). Through its 3 O and 2 F, Sb2 shares edges with 3 Sb, and corners with 2 Sb (Sb–O–Sb 130 to 134°). Through its 3 O, Sb3 shares corners with 4 Sb (Sb–O–Sb 121 to 142°).", "The strongest bonds, judged by their lengths, form layers, and the shortest contact between those is Sb–F at 3.38 Å.", "Another structure of this formula, one from the Materials Project in space group P2/c, whose strongest bonds, judged by their lengths, form a three-dimensional network, lies 11 meV per atom below the crystal. That structure has a formation energy of −1.580 eV per atom and 16.4 Å³ per atom, and is listed with 16 atoms in its primitive cell. On its own mesh of k-points, that structure's gap is 3.1 eV in r²SCAN.", "No moments survive from a start with parallel spins.", "The band gap is indirect, from the zone-boundary point k = (0.5, 0.5, 0) to Γ. The least direct gap lies at Γ. Here k is in the reciprocal axes of the conventional cell."]}, "run_times": {"relaxation_and_ground_state": ["The learned potential PET-MAD, first guess at the structure, which DFT may not use (16 atoms): 17 s on 4 vCPUs (AMD EPYC).", "Our DFT code, r²SCAN single point, 3 runs (16 atoms): from 12 s (25 k-points) to 49 s (36 k-points, spin-polarised) on 4 vCPUs (Intel Xeon), summing to 93 s.", "Our DFT code, r²SCAN relaxation, 2 runs (16 atoms): 16 s (36 k-points, 11 steps) and 19 s (144 k-points, 2 steps) on 16 vCPUs (Intel Xeon).", "Our DFT code, r²SCAN relaxation, 2 runs (16 atoms): 16 s (25 k-points, 2 steps) and 59 s (24 k-points, 14 steps) on 4 vCPUs (Intel Xeon).", "Our DFT code, r²SCAN single point with band energies (16 atoms, 36 k-points, bands at 75 k-points): 11 s on 16 vCPUs (AMD EPYC).", "Our DFT code, r²SCAN single point with band energies (16 atoms, 36 k-points, bands at 22 k-points): 33 s on 4 vCPUs (Intel Xeon).", "Our DFT code, r²SCAN+SOC single point with band energies (16 atoms, 25 k-points, bands at 12 k-points): 8 s on 16 vCPUs (AMD EPYC).", "Together these used 29 vCPU-minutes."]}}